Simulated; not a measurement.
{"formula": "C8H8Br2F2", "space_group": "P2_1/c", "property": "orbital make-up of the electronic states", "method": {"name": "r²SCAN+rVV10, with Löwdin's projections of the states", "program": "our DFT code", "known_error": "In our tests on 61 crystals, our DFT code and VASP agreed within 0.05 eV on a centre and 1 point on a share nine times in ten, but another choice of orbitals often changes a share by 10 to 60% of itself, and typically moves a centre by 0.1 eV, or by 0.3 for an early metal's d and 0.7 for a metal's p."}, "notes": ["Our DFT code projects the states on free atoms' orbitals, made orthogonal by Löwdin's method, and our own script averages over energy, so counts and shares are approximate.", "A shell's centre is the mean energy of the middle 80% of its filled states, over all its element's atoms, and its marks are the means around their 10% and 90% points. Its count includes its share of the bonds, so a formally empty shell has one too.", "What a shell has below the lowest energy that is counted, as in the 2s bands of N, O and F, is left out, so its count can be short.", "Energies are from the valence-band top, and states are counted down to −12 eV. A shell may have gaps between its marks, so its centre is a mean and needn't be a level. Weight in a distant band can pull a mark far out, and the centre too.", "The shares of the highest filled and the lowest empty state are means over any states that are degenerate with them. Those within 0.3 eV can differ, since a flatter band nearby can outweigh that state.", "The rest of the states lies in shells that aren't named, such as most elements' outer s, or in no orbital, as between the atoms.", "These states are calculated without spin–orbit coupling, which would split Br 4p.", "The remaining notes are on the crystal's structure and ground state.", "In a crystal of molecules, the gap in r²SCAN+rVV10 was typically 35 to 45% narrower than by G₀W₀ in our tests."], "values": {"filled_shells": {"C 2p": {"electrons_per_atom": 2.7, "centre_eV": -4.13, "lower_mark_eV": -8.1, "upper_mark_eV": -0.7}, "H 1s": {"electrons_per_atom": 0.7, "centre_eV": -4.64, "lower_mark_eV": -8.4, "upper_mark_eV": -1.2}, "Br 4p": {"electrons_per_atom": 5.1, "centre_eV": -1.63, "lower_mark_eV": -5.1, "upper_mark_eV": -0.4}, "F 2p": {"electrons_per_atom": 5.3, "centre_eV": -5.26, "lower_mark_eV": -8.8, "upper_mark_eV": -2.1}}, "shares_within_0.3_eV_of_the_valence_band_top_percent": {"C 2p": 46, "Br 4p": 34, "H 1s": 9, "F 2p": 9, "the rest": 2}, "shares_within_0.3_eV_of_the_conduction_band_bottom_percent": {"Br 4p": 32, "C 2p": 30, "H 1s": 6, "F 2p": 2, "the rest": 30}, "shares_of_the_highest_filled_state_percent": {"C 2p": 46, "Br 4p": 37, "H 1s": 9, "F 2p": 8, "the rest": 1}, "shares_of_the_lowest_empty_state_percent": {"C 2p": 33, "Br 4p": 31, "H 1s": 7, "F 2p": 2, "the rest": 29}}, "structure": {"cell": {"a": 6.103, "b": 6.289, "c": 11.881, "beta": 109.32}, "sites": [["C", "4e", 0.0881, 0.0297, 0.3977], ["C", "4e", 0.1032, 0.1343, 0.608], ["C", "4e", 0.1542, 0.5603, 0.1815], ["C", "4e", 0.1947, 0.1687, 0.5058], ["H", "4e", 0.0983, 0.2241, 0.159], ["H", "4e", 0.1673, 0.1648, 0.9785], ["H", "4e", 0.2045, 0.5167, 0.8499], ["H", "4e", 0.3828, 0.1435, 0.538], ["Br", "4e", 0.3481, 0.7184, 0.6534], ["F", "4e", 0.1996, 0.5376, 0.302]], "relaxed_in": "r²SCAN+rVV10", "starting_structure": "a measured one from the Crystallography Open Database"}, "ground_state": {"method": "r²SCAN+rVV10", "program": "our DFT code", "energy_above_hull_meV_per_atom": 263, "magnetic_order": "none"}, "notes_on_the_results": {"notes": ["The remaining notes are on the crystal's structure and ground state.", "Its volume ends 7% smaller than in the measured structure from which it began. The calculation leaves out thermal and zero-point expansion."]}, "run_times": {"this_property": ["Our DFT code, r²SCAN+rVV10 single point with density of states (40 atoms, 60 k-points, 450-point k-mesh for the density of states): 33 s on 16 vCPUs (AMD EPYC)."]}}